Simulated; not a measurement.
{"formula": "BaMg2N2", "space_group": "P-3m1", "property": "band gap", "method": {"name": "HSE06, without phonons or spin–orbit coupling, but for the values that name the coupling", "program": "dft", "known_error": "In our tests on 150 semiconductors to which it gave 1 to 4 eV, HSE06 missed the measured gap by 0.3 eV on average, and was up to about 1 eV too narrow in ionic ones."}, "values": {"band_gap_eV": 1.94, "gap_type": "indirect", "valence_top_at": "Γ", "conduction_bottom_at": "M", "least_direct_gap_eV": 2.29, "least_direct_gap_at": "L", "band_gap_with_spin_orbit_eV": 1.94}, "structure": {"cell": {"a": 3.679, "c": 6.701}, "sites": [["Ba", "1a", 0, 0, 0], ["Mg", "2d", "1/3", "2/3", 0.3775], ["N", "2d", "1/3", "2/3", 0.7057]], "relaxed_in": "r²SCAN", "starting_structure": "a calculated one from the Open Quantum Materials Database"}, "ground_state": {"method": "r²SCAN", "program": "dft", "energy_above_hull_meV_per_atom": 79, "band_gap_eV": 1.34, "magnetic_order": "none"}, "notes_on_the_results": {"notes": ["Spin–orbit coupling doesn't change the gap in r²SCAN on this structure, and so is taken not to change HSE06's."]}, "run_times": {"this_property": ["HSE06 single point with band energies (5 atoms, 243 k-points, bands at 5 k-points): 14 s on 16 vCPUs (AMD EPYC).", "r²SCAN+SOC single point with band energies (5 atoms, 144 k-points, with a search for the band edges over many further k-points): 9 s on 16 vCPUs (AMD EPYC).", "Together these used 6.1 vCPU-minutes.", "Of these, the runs added for a study of the band edges with spin–orbit coupling (methods run: r²SCAN+SOC) used 2.4 vCPU-minutes.", "A calculation may also rest on runs that weren't added for it."]}}